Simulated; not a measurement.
{"formula": "GdTe", "space_group": "Fm-3m", "property": "surface energy and work function", "of": {"face": "(1 1 0)", "termination": "GdTe, with GdTe at 2.19 Å beneath it as cut"}, "method": {"name": "r²SCAN+rVV10 on a slab", "program": "dft", "known_error": "In our r²SCAN tests on four faces of Fe and Ni, work functions were 0.25 to 1.0 eV too low, and Fe's mean surface energy matched measurement; other magnets' are untested."}, "notes": ["The slab was started in the crystal's magnetic order, and no other was tried at the face.", "The surface stress is rough: in our test on one face of a metal, it went from 0.8 to 1.9 N/m with the mesh and the thickness.", "The moments are sizes, for each element's outermost atoms, however deep those lie. Each is within a sphere whose radius is about 0.4 of its atom's shortest bond, so a change in that bond at the face changes the value by that alone.", "The cut breaks 14.7 Gd–Te (3.10 Å) bonds per nm², for the two new faces together.", "The values leave out spin–orbit coupling.", "The remaining notes are on the crystal's structure and ground state.", "A real form can lie above another if it is made at high pressure or temperature. DFT can also misrank two forms, as r²SCAN puts rutile above anatase, and hcp Co above bcc."], "caution": "The crystal's structure or ground state is in some doubt; see the notes after the results.", "values": {"surface_energy_J_per_m2": 0.96, "work_function_eV": 2.99, "tensile_surface_stress_averaged_over_directions_N_per_m": 1.0, "outer_atoms_move_out_from_slab_middle_A": {"Gd": -0.29, "Te": 0.18}, "moment_within_spheres_of_topmost_atoms_μB": {"Gd": 7.17}, "their_moment_within_spheres_in_the_crystal_μB": {"Gd": 7.15}}, "structure": {"cell": {"a": 6.193}, "sites": [["Gd", "4a", 0, 0, 0], ["Te", "4b", 0.5, 0.5, 0.5]], "relaxed_in": "r²SCAN+rVV10", "starting_structure": "a calculated one from the Materials Project", "slab": {"atoms": 20, "thickness_A": 10.9, "surface_cell": {"a": 7.57, "b": 7.6, "gamma": 70.6}}}, "ground_state": {"method": "r²SCAN+rVV10", "program": "dft", "energy_above_hull_meV_per_atom": 40, "magnetic_order": "antiferromagnetic"}, "notes_on_the_results": {"notes": ["The slab is bare and stoichiometric. A learned potential (PET-OMat, with Tb for Gd) chose its cut and starting positions, from which r²SCAN+rVV10 relaxed it. A reconstruction may have been missed, and no other thickness was tried.", "Another cut of this face gives 1.05 J/m².", "The remaining notes are on the crystal's structure and ground state.", "The crystal lies 40 meV per atom above another structure of this formula, one from the Materials Project in space group P-6m2.", "In its magnetic order, a distortion strains the crystal by up to 0.3%, which is averaged out in the structure that is given.", "r²SCAN+rVV10 can choose the wrong magnetic order in a metal."]}, "run_times": {"this_property": ["The learned potential PET-OMat, first guess at the structure, which DFT may not use (4 atoms): 10 s on 4 vCPUs (AMD EPYC).", "The learned potential PET-OMat, screening and relaxations of candidate slabs, 3 runs (at most 96 atoms): from 25 s (1 face) to 34 s (8 faces) on 16 vCPUs (Intel Xeon), summing to 84 s.", "r²SCAN+rVV10 relaxation in a fixed cell, 6 runs (spin-polarised, cell with vacuum): from 21 s (8 atoms, 81 k-points, 5 steps) to 3.3 min (20 atoms, 25 k-points, 7 steps) on 16 vCPUs (AMD EPYC), summing to 7.8 min.", "r²SCAN+rVV10 single point, 10 runs (spin-polarised): from 16 s (4 atoms, 1,690 k-points) to 4.1 min (20 atoms, 64 k-points, cell with vacuum) on 16 vCPUs (AMD EPYC), summing to 11 min.", "Together these used 5.5 vCPU-hours.", "These runs were for 6 cuts of its faces together."]}}